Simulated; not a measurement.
{"formula": "La3Fe2Si7", "space_group": "Cmmm", "property": "Bader charges", "method": {"name": "r²SCAN, with Bader's analysis of the density", "program": "our DFT code", "known_error": "In our tests on over 100 crystals, our DFT code's and VASP's mean charges of an element differed by 0.01 e in the median, and by about 0.3 e at most, in perchlorates, where our DFT code's match a calculation with all the electrons."}, "notes": ["Sites are numbered by element in the order of the structure's list, and are given only where an element's atoms differ by 0.05 e or more.", "A Bader charge is not an oxidation state: in a salt it's usually smaller, and in an alloy it also counts how the atoms share the space.", "Our own script averages the atoms' charges, and gives any maximum of the density on a bond between two like atoms of a non-metal or metalloid to those atoms.", "Electrons between the atoms, as in an electride, count as an atom's unless the density has a maximum there.", "The remaining notes are on the crystal's structure and ground state.", "r²SCAN puts the magnetic metals Cr, Fe and Co too low in energy beside many of their compounds, so one that has been made can seem unstable, most of all where that element is among its competing phases.", "r²SCAN can give a metal moments that are too large, or that the real one lacks, and can choose the wrong order."], "structure": {"cell": {"a": 4.171, "b": 25.448, "c": 4.283}, "sites": [["La", "2a", 0, 0, 0], ["La", "4j", 0, 0.3158, 0.5], ["Fe", "4i", 0, 0.1263, 0], ["Si", "2c", 0.5, 0, 0.5], ["Si", "4i", 0, 0.2205, 0], ["Si", "4i", 0, 0.4103, 0], ["Si", "4j", 0, 0.0894, 0.5]], "relaxed_in": "r²SCAN", "starting_structure": "a guess, made by putting other elements into a structure that a learned potential had relaxed, and scaling its cell"}, "values": {"mean_charges_e": {"La": 1.41, "Fe": -0.43, "Si": -0.48}, "charges_of_unlike_sites_e": {"La1": 1.32, "La2": 1.46, "Si1": -0.48, "Si2": -0.85, "Si3": -0.26, "Si4": -0.33}, "mean_basin_volumes_Å3": {"La": 20.4, "Fe": 14.3, "Si": 19.7}}, "ground_state": {"method": "r²SCAN", "program": "our DFT code", "energy_above_hull_meV_per_atom": 156, "magnetic_order": "antiferromagnetic"}, "run_times": {"this_property": ["Our DFT code, r²SCAN single point with Bader charges (24 atoms, 189 k-points, spin-polarised): 96 s on 16 vCPUs (AMD EPYC)."]}}